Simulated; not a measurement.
{"formula": "MgCrSi2O6", "space_group": "C2/c", "property": "band gap", "method": {"name": "HSE06, without phonons or spin–orbit coupling", "program": "dft", "known_error": "In our tests on 44 magnetic insulators of 3d metals, HSE06 missed the measured gap, mostly an edge of absorption, by 0.7 eV on average, and was usually too wide."}, "notes": ["Whether the gap is direct is judged in the zone of the magnetic cell, which is twice as large as the crystal's primitive cell and folds its bands.", "Excitations within a partly filled d shell can absorb light far below this gap.", "The remaining notes are on the crystal's structure and ground state.", "r²SCAN+U can choose the wrong magnetic order, or give one to a crystal that really has none."], "caution": "The crystal's structure or ground state is in some doubt; see the notes after the results.", "values": {"band_gap_eV": 3.16, "gap_type": "direct", "least_direct_gap_eV": 3.16, "sizes_of_the_largest_moments_within_atomic_spheres_μB": {"Cr": 3.14}}, "structure": {"cell": {"a": 9.527, "b": 9.254, "c": 4.958, "beta": 103.1}, "sites": [["Mg", "4e", 0, 0.2727, 0.25], ["Cr", "4e", 0, 0.9035, 0.25], ["Si", "8f", 0.202, 0.4108, 0.7881], ["O", "8f", 0.1189, 0.2767, 0.6289], ["O", "8f", 0.123, 0.1023, 0.1402], ["O", "8f", 0.1536, 0.4441, 1.0856]], "relaxed_in": "r²SCAN+U (U = 1 eV on Cr)", "starting_structure": "a calculated one from the Materials Project"}, "ground_state": {"method": "r²SCAN+U", "program": "dft", "energy_above_hull_meV_per_atom": 80, "band_gap_eV": 1.7, "magnetic_order": "antiferromagnetic"}, "notes_on_the_results": {"notes": ["The remaining notes are on the crystal's structure and ground state.", "The crystal's relaxation moved far from the starting structure.", "Another structure of this formula, one from the Materials Project in space group Pbca, lies 42 meV per atom below the crystal.", "The lowest calculated mixture of competing phases rests on the fitted energy of Cr, with which that metal's compounds are usually off by 0.1 eV for each of its atoms, and seldom by over 0.3. Alloys and other metal-rich compounds of Cr are left out in r²SCAN+U, and one of them might lower the mixture."]}, "run_times": {"this_property": ["HSE06 single point with band energies (40 atoms, 20 k-points, bands at 7 k-points, spin-polarised): 63 s on 16 vCPUs (AMD EPYC)."]}}